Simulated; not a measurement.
{"formula": "PdAu2Zn2", "space_group": "R-3m", "property": "phonon-limited electrical resistivity", "method": {"name": "Harmonic phonons and their coupling to the electrons by linear response in r²SCAN, without spin–orbit coupling, and then the Boltzmann equation, whose result our own script scales to the converged plasma energy", "program": "dft", "known_error": "In our tests it gave 0.35 to 1.6 times the measured resistivities of 37 compounds, and typically 0.85 times."}, "notes": ["The mesh of phonons stands for a supercell 11 Å wide. The electrons' smearing of 0.4 eV, with which the phonons were calculated, can hide a weak charge-density wave. For the sums over the Fermi surface, the phonons and their coupling were interpolated onto a much denser mesh.", "The resistivity that is given without an axis is the inverse of the conductivity's mean over directions, the mean free path is a mean too, and the plasma energy a root mean square.", "The wire is a square one along the best of three directions at right angles, whose walls scatter every electron diffusely. Wires in other directions may differ: in our two tests on cubic metals, they gave up to 7% more in NiAl, and about twice as much in ReO₃.", "Spin–orbit coupling is left out, which may matter with Au.", "In our tests on 20 superconductors, λ in r²SCAN was typically 1.5 times the value inferred from experiment."], "caution": "Some of these results are doubtful; see the notes after them.", "structure": {"cell": {"a": 4.317, "c": 14.356}, "sites": [["Pd", "3a", 0, 0, 0], ["Au", "6c", 0, 0, 0.2126], ["Zn", "6c", 0, 0, 0.3977]], "relaxed_in": "r²SCAN", "starting_structure": "a calculated one from the Alexandria database"}, "values": {"resistivity_300K_microohm_cm": 9.1, "resistivity_by_axis_300K_microohm_cm": {"a": 7.6, "c": 15}, "resistivity_rise_300K_percent_per_K": 0.34, "resistivity_77K_microohm_cm": 2.0, "resistivity_of_8nm_wire_along_best_of_three_axes_300K_microohm_cm": 19, "current_weighted_mean_free_path_300K_nm": 15, "drude_lifetime_300K_fs": 11, "electronic_thermal_conductivity_by_wiedemann_franz_300K_W_per_m_K": 81, "plasma_energy_eV": 6.9, "plasma_energy_by_axis_eV": {"a": 7.6, "c": 5.1}, "root_mean_square_fermi_speed_1e6_m_per_s": 1.19, "states_of_both_spins_at_fermi_level_per_eV_per_atom": 0.2, "electron_phonon_coupling_lambda": 0.31, "transport_electron_phonon_coupling": 0.36, "phonon_energy_below_which_half_of_the_transport_coupling_lies_meV": 5.5, "phonon_energy_below_which_half_of_the_resistivity_at_77K_lies_meV": 4.7}, "ground_state": {"method": "r²SCAN", "program": "dft", "energy_above_hull_meV_per_atom": 17, "magnetic_order": "none"}, "notes_on_the_results": {"notes": ["The density of states is averaged over much less than 0.1 eV, and a mean over that range differs from it.", "In μΩ cm, the resistivity is 1207 times the transport coupling, λ_tr, over the square of the plasma energy in eV, times 0.99 for how fully 300 K excites the phonons, and times 1.01 for the rest: the current favours the states that scatter least, and the bands change within kT of the Fermi level. The rise with temperature and the value at 77 K are by Ziman's formula, which at 77 K lay 10 to 80% above the full Boltzmann equation in our tests.", "The mean free path isn't scaled to the converged plasma energy, and its convergence with the mesh for the Fermi surface wasn't checked. With an eighth of the points on the mesh for the Fermi surface, the resistivity comes out 1% lower, and the wire's differs by 1%. The density of states on the mesh for the Fermi surface is 3% below the converged one, so λ is probably about as much too low. The figure that is given for the states at the Fermi level is the converged one, and not the mesh's. The phonons' own mesh wasn't refined. At q = (0, 0, 1.5) and q = (0.5, 0, 0.5) in the reciprocal axes of the cell that is given, where a distortion would double the primitive cell, the phonons are merely interpolated, so an instability there could be missed.", "The remaining notes are on the crystal's structure and ground state.", "Another structure of this formula, one from our own calculations in space group I4/mmm, lies 16 meV per atom below the crystal."]}, "run_times": {"this_property": ["r²SCAN single point, 2 runs (5 atoms): 5 s (128 k-points) and 16 s (1,372 k-points) on 4 vCPUs (Intel Xeon).", "r²SCAN relaxation (5 atoms, 675 k-points, 5 steps): 15 s on 4 vCPUs (Intel Xeon).", "r²SCAN DFPT electron–phonon coupling with its ground state, Boltzmann resistivity and Eliashberg equations (5 atoms, 432 k-points, 16-point q-mesh, 8,192-point fine k- and q-mesh): 11 min on 60 vCPUs (Intel Xeon).", "Together these used 12 vCPU-hours."]}}